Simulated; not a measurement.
{"formula": "YNi2B2C", "space_group": "I4/mmm", "property": "the elastic constants, and the bulk, shear and Young's moduli", "method": {"name": "small strains, starting from the crystal as relaxed in optB86b-vdW", "program": "VASP 6.6.1", "run_in": "optB86b-vdW", "as_run": ["VASP strained the relaxed crystal, in optB86b-vdW."], "in_general": "The cell is strained slightly along each independent direction, its atoms are relaxed, and the elastic constants are read from the stresses, in the ground state's own method and magnetic order. The moduli are Hill's means for a dense polycrystal at 0 K. They say how a perfect crystal gives at first, and nothing of when it yields or breaks. Our DFT code, VASP or ABINIT gives the forces and stresses, and our own scripts fit the constants to them. Outside our DFT code they also relax the atoms, and they correct VASP's stress for its cutoff."}, "notes": ["VASP strained the relaxed crystal, in optB86b-vdW."], "values": {"bulk_modulus_in_GPa": 191, "shear_modulus_in_GPa": 76, "Young's_modulus_in_GPa": 201}, "structure": {"cell": {"a": 3.528, "c": 10.367}, "sites": [["Y", "2a", 0, 0, 0], ["Ni", "4d", 0, 0.5, 0.25], ["B", "4e", 0, 0, 0.3559], ["C", "2b", 0, 0, 0.5]], "relaxed_in": "optB86b-vdW", "starting_structure": "a calculated one from the Materials Project"}, "notes_on_the_results": {"notes": ["Elastic constants in GPa (atoms relaxed under strains of about 2%, x along a and y in the plane of a and b): C₁₁ = 288, C₁₂ = 144, C₁₃ = 145, C₃₃ = 274, C₄₄ = 62.4, C₆₆ = 131.", "A polycrystal, by Hill's mean: bulk modulus 191 GPa, shear modulus 75.9 GPa, Young's modulus 201 GPa, Poisson's ratio 0.32."]}, "run_times": {"this_calculation": ["The learned potential PET-OMat, finite-difference Hessian to precondition DFT's relaxation, 4 runs (6 atoms): 7 to 9 s each on 4 vCPUs (AMD EPYC), summing to 34 s.", "VASP, optB86b-vdW relaxation in a fixed cell for the elastic constants, 4 runs (6 atoms, 19×19×19 k-mesh): from 15 min to 59 min (both of those: 3 steps) on 16 vCPUs, summing to 2.4 h.", "Together these used 38 vCPU-hours."]}}